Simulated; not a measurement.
{"formula": "Ni9Sb2As", "space_group": "P4/mmm", "property": "electric field gradients and quadrupole couplings", "method": {"name": "r²SCAN", "program": "our DFT code", "known_error": "In our tests on 74 crystals, none a known magnet or with a U, 83 quadrupole couplings lay typically 10% from the measured ones, but small ones can be far off, and in four salts with nearly degenerate d orbitals Fe's Mössbauer splittings were mostly 1.6 to 3 times too large."}, "notes": ["The gradients are for atoms at rest. Vzz is the tensor's principal value of largest size. A coupling is the size of eQVzz/h, for the isotope's tabulated quadrupole moment Q (Stone, IAEA, INDC(NDS)-0833, 2021). A site's number counts its element's sites in the structure's order.", "Spin–orbit coupling is left out, which can move the gradients at and beside Sb. In our tests it moved some heavy elements' by next to nothing, and Bi's in Bi₂Se₃ by over half.", "The gradient at Ni1, Ni2, Ni3 and Ni4 is less sure than the known error says. In our repeats of gradients over 0.3 × 10²¹ V/m² that passed our other checks, our DFT code's and VASP's sizes differed by over a quarter at 17 of 48 sites of Ni and 12 of 44 of Ir, against 4% of all others.", "The gradients are those of the magnetic state, whose order, uneven filling of the orbitals or slight distortion can give a site a gradient or an asymmetry that the structure's symmetry forbids. Where it makes a site's atoms differ, the largest is given. An NQR line leaves out the hyperfine field of that order, which would split it."], "caution": "Some of these results are doubtful; see the notes after them.", "structure": {"cell": {"a": 3.657, "c": 10.888}, "sites": [["Ni", "1a", 0, 0, 0], ["Ni", "2e", 0, 0.5, 0.5], ["Ni", "2g", 0, 0, 0.3273], ["Ni", "4i", 0, 0.5, 0.1564], ["Sb", "2h", 0.5, 0.5, 0.3292], ["As", "1c", 0.5, 0.5, 0]], "relaxed_in": "r²SCAN", "starting_structure": "a calculated one from the Alexandria database"}, "values": {"sites": {"Ni1": {"Vzz_1e21_V_per_m2": -6.0, "asymmetry": 0.0, "isotope": "61Ni", "quadrupole_coupling_size_MHz": 23.5, "highest_NQR_line_MHz": 11.8}, "Ni2": {"Vzz_1e21_V_per_m2": -5.71, "asymmetry": 0.05, "isotope": "61Ni", "quadrupole_coupling_size_MHz": 22.3, "highest_NQR_line_MHz": 11.2}, "Ni3": {"Vzz_1e21_V_per_m2": -5.8, "asymmetry": 0.0, "isotope": "61Ni", "quadrupole_coupling_size_MHz": 22.7, "highest_NQR_line_MHz": 11.4}, "Ni4": {"Vzz_1e21_V_per_m2": -6.04, "asymmetry": 0.05, "isotope": "61Ni", "quadrupole_coupling_size_MHz": 23.7, "highest_NQR_line_MHz": 11.8}, "Sb": {"Vzz_1e21_V_per_m2": 0.57, "asymmetry": 0.0, "isotope": "121Sb", "quadrupole_coupling_size_MHz": 7.49, "highest_NQR_line_MHz": 2.25}, "As": {"Vzz_1e21_V_per_m2": -1.13, "asymmetry": 0.0, "Vzz_axis": "along c", "isotope": "75As", "quadrupole_coupling_size_MHz": 8.49, "highest_NQR_line_MHz": 4.25}}}, "ground_state": {"method": "r²SCAN", "program": "our DFT code", "energy_above_hull_meV_per_atom": 59, "magnetic_order": "ferromagnetic", "kind_of_order_is_decided_in_this_method": false}, "notes_on_the_results": {"notes": ["By Löwdin's projections, As's p orbital along the axis of Vzz holds 1.25 electrons, and the two across it 1.26 each on average. These counts move charge from anions to cations, so they compare only between sites with like neighbours, and to about 0.03 electron. In our tests an imbalance of under 0.2 electron followed the gradient poorly.", "At Ni1, Ni2, Ni3, Ni4 and Sb, a coarser mesh of k-points may change the gradient by up to a quarter, or by 0.04 × 10²¹ V/m² where it is small.", "The remaining notes are on the crystal's structure and ground state.", "The magnetic order is undecided, since the lowest states are too close to rank with confidence. DFT often gives a metal weak moments that the real one lacks, so this one's may not be real."]}, "run_times": {"this_property": ["Our DFT code, r²SCAN single point with electric field gradients, 2 runs (12 atoms, spin-polarised): 55 s (588 k-points) and 3.1 min (1,296 k-points) on 16 vCPUs.", "Our DFT code, r²SCAN single point (12 atoms, 588 k-points, spin-polarised): 66 s on 16 vCPUs (AMD EPYC).", "Together these used 82 vCPU-minutes."]}}